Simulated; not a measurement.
{"formula": "YPdBi", "space_group": "F-43m", "property": "point defect", "of": {"defect": "Sn on Bi's site"}, "method": {"name": "HSE06 supercell at one k-point, with the atoms held where r²SCAN left them after a search in PBEsol, and corrected for its size", "program": "VASP 6.6.1, with our DFT code for the band gap and the permittivities, and pydefect 0.10.1 for the correction", "known_error": "Only two deep acceptors' levels were checked, which were 0.06 and 0.13 eV deeper than measured."}, "notes": ["This method can miss carriers that trap themselves on low-spin Co in its oxides, so it may miss one on Pd here, and a shallow level may in truth be deep.", "Only the nearest neighbours are listed, so longer bonds may be left out.", "A shallow level's depth isn't the hybrid's own, since the model takes its mass and permittivity from the study in r²SCAN.", "The remaining notes are on the crystal's structure and ground state.", "The ground state's two gaps alone don't show whether spin–orbit coupling has inverted the bands.", "Without spin–orbit coupling, the gap in r²SCAN of a compound of Pb, Bi or Po can be far wider than the real one, as it is in PbTe and Bi₂Te₃.", "With spin–orbit coupling a gap in r²SCAN is usually too narrow, unless the bands are inverted, so it needn't be nearer the real one than the gap without."], "caution": "Some of these results are doubtful; see the notes after them.", "structure": {"cell": {"a": 6.686}, "sites": [["Y", "4a", 0, 0, 0], ["Pd", "4c", 0.25, 0.25, 0.25], ["Bi", "4b", 0.5, 0.5, 0.5]], "relaxed_in": "r²SCAN", "starting_structure": "a calculated one from the Materials Project"}, "values": {"host_band_gap_eV": 0.3, "stable_charges": [0, -1], "transition_levels": [{"charges": "0/-1", "above_valence_band_eV": 0.0, "below_conduction_band_eV": 0.3, "kind": "shallow acceptor"}]}, "ground_state": {"method": "r²SCAN", "program": "our DFT code", "energy_above_hull_meV_per_atom": 0, "magnetic_order": "none"}, "notes_on_the_results": {"notes": ["Charges from +1 to −1 were calculated, in a supercell of 48 atoms whose images lie 11.6 Å apart. There, at one mean-value k-point, away from Γ, VASP relaxed six defect structures with PBEsol, and then, with r²SCAN, the best at each charge that the defect held. A relaxation stops, often at its first step in the second functional, once it is predicted to gain under 4 meV more in the first or 8 meV in the second, and that gain is counted. One that runs out of steps may have up to 50 meV left. The size correction (after Kumagai and Oba) uses a static permittivity of 19.9, from our DFT code's perturbation theory with r²SCAN. That functional gives this crystal a direct gap of only 0.18 eV, so the permittivity is a rough one, from a coarse k-mesh that avoids the points of high symmetry.", "VASP then ran HSE06 on two of the defect's structures and on the perfect cell, with the atoms held. Those are the states that were stable in r²SCAN or might become so, and the hybrid hasn't tested any other charge. The valence-band top is the perfect cell's highest level, moved by r²SCAN's step from its k-point to the true top, and the gap of 0.3 eV is HSE06's by our DFT code. These values leave out spin–orbit coupling, which narrows the ground state's gap by 0.12 eV.", "As the Fermi level rises through the gap, the defect's charge goes from 0 to −1. (0/−1) is shallow: no deeper state of its hole was found, and a hydrogen-like model with a calculated band mass of 0.26 free-electron masses binds it by under 0.01 eV. No positive state was found to be stable in the gap.", "Counting from the valence-band top, the study from r²SCAN's energies, in the same gap, has (0/−1) shallow, under 0.01 eV from the valence-band top by a hydrogen-like model.", "At a charge of −1, it has 4 Pd at 2.85 Å and 6 Y at 3.30 Å, where Bi had 4 Pd at 2.90 Å and 6 Y at 3.34 Å.", "In HSE06 some of the charge is in a band at a charge of 0, so that state is left out.", "These further numbers aren't settled. A state at a charge of 0 isn't counted, since some of the charge is in a band. If it is counted, then by HSE06's own states, at 0 and −1, (0/−1) lies 0.35 eV inside the valence band. The energy of so spread a hole depends on the cell. At its one k-point, the perfect crystal's highest filled level lies 0.60 eV below the valence-band top, and the hole gains up to 0.11 eV by exchange with itself."]}, "run_times": {"this_property": ["Our DFT code, r²SCAN single point (3 atoms, 5×5×5 k-mesh): 5 s on 4 vCPUs (AMD EPYC).", "Our DFT code, HSE06 single point with band energies, 4 runs (3 atoms, 6×6×6 k-mesh): from 14 s (bands at 1 k-point) to 19 s (bands at 2 k-points) on 16 vCPUs (AMD EPYC), summing to 68 s.", "Our DFT code, r²SCAN single point with band energies (3 atoms, 6×6×6 k-mesh, bands at 4 k-points): 6 s on 4 vCPUs (AMD EPYC).", "Our DFT code, r²SCAN DFPT permittivity and Born charges with their ground state (3 atoms, 5×5×5 k-mesh): 35 s on 4 vCPUs (AMD EPYC).", "Our DFT code, r²SCAN DFPT Γ-point phonons with their ground state (3 atoms, 5×5×5 k-mesh): 47 s on 4 vCPUs (AMD EPYC).", "pydefect, finite-size charge corrections, 6 runs: 2 s each on 4 vCPUs (Intel Xeon), summing to 12 s.", "Its runs, timed or not, include those on the perfect crystal, and the semilocal search for the defect's structures."]}}